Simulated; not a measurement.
{"formula": "Li2Fe4O3F8", "space_group": "P-1", "property": "band gap", "method": {"name": "HSE06, without phonons or spin–orbit coupling", "program": "dft", "known_error": "In our tests on 44 magnetic insulators of 3d metals, HSE06 missed the measured gap, mostly an edge of absorption, by 0.7 eV on average, and was usually too wide."}, "notes": ["Whether the gap is direct is judged in the zone of the magnetic cell, which is twice as large as the crystal's primitive cell and folds its bands.", "Excitations within a partly filled d shell can absorb light far below this gap.", "The remaining notes are on the crystal's structure and ground state.", "r²SCAN+U can choose the wrong magnetic order, or give one to a crystal that really has none."], "structure": {"cell": {"a": 4.999, "b": 6.571, "c": 6.703, "alpha": 108.43, "beta": 105.02, "gamma": 97.42}, "sites": [["Li", "2i", 0.3266, 0.8278, 0.6069], ["Fe", "2i", 0.0845, 0.7537, 0.0284], ["Fe", "2i", 0.3559, 0.3841, 0.7564], ["O", "1a", 0, 0, 0], ["O", "2i", 0.2629, 0.4673, 0.05], ["F", "2i", 0.0469, 0.7954, 0.3398], ["F", "2i", 0.1987, 0.6459, 0.7468], ["F", "2i", 0.3835, 0.2868, 0.4723], ["F", "2i", 0.491, 0.1188, 0.7992]], "relaxed_in": "r²SCAN+U (U = 2.5 eV on Fe)", "starting_structure": "a calculated one from the Alexandria database"}, "values": {"band_gap_eV": 3.71, "gap_type": "indirect, but nearly direct", "least_direct_gap_eV": 3.73, "sizes_of_the_largest_moments_within_atomic_spheres_μB": {"Fe": 3.98, "F": 0.13}}, "ground_state": {"method": "r²SCAN+U", "program": "dft", "energy_above_hull_meV_per_atom": 52, "band_gap_eV": 2.63, "magnetic_order": "antiferromagnetic"}, "run_times": {"this_property": ["HSE06 single point with band energies (34 atoms, 24 k-points, bands at 6 k-points, spin-polarised): 2.0 min on 16 vCPUs (Intel Xeon)."]}}